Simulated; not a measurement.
{"material": "amorphous Hf₀.₉Be₀.₁O₁.₉ on GaN", "family": "amorphous insulators on GaN and silicon carbide", "design": {"channel": "GaN", "host": "Hf", "guest": "Be", "share": 0.1, "nitrogen": 0}, "what": "one periodic stack of amorphous Hf₀.₉Be₀.₁O₁.₉ and GaN(0001), with two interfaces", "formula": "Be4Ga120Hf33H18N120O79", "method": "Quenched from the melt with the learned potential PET-MAD, and partly relaxed in r²SCAN with the channel's inner planes held. The barriers use this stack's line-up, HSE06 edges for the channel, and dielectric-dependent PBE0 edges for the vibrating glass. The channel is two mirrored halves, whose backs are capped with hydrogen and face each other across a gap.", "check_against_measurements": {"summary": "Barriers for holes were compared with 18 photoemission values from three groups, mostly of simple oxides on GaN. A change of insulator within one group's values was 0.63 eV off, against 1.03 eV for predicting no change, but among the metal oxides alone it was hardly better than predicting no change. Barriers for electrons failed the same check (1.6 eV off, no better than no change), and oxynitrides, the interface's own dipole and the other properties are unchecked.", "properties": {"barrier for holes": {"bar": "missed, with an error in a change of 0.63 eV, where 0.5 was allowed and predicting no change gives 1.03", "least_change_taken_as_resolved": "0.65 eV"}}, "failed": {"barrier for electrons": "an error in a change of 1.63 eV, against a bar of 0.50 and 1.60 for predicting no change"}}, "known_limit": "Against 12 measured cases on GaN and SiC, ten of this method's conduction edges were within about 0.8 eV, as often high as low. MgO's was about 3 eV too low, and that of an oxide of Al and Ti 1.5 eV too high. So a change in the barrier for electrons between insulators was no better than predicting none.", "caveats": ["By our own rule, a cell is partly crystallised if its cations' strongest Bragg peak is over half a perfect crystal's. Glassy ones have 0.15 to 0.4 of it, and some lie between.", "The hybrid's gaps of these glasses can miss those of real films by about 2 eV either way. Silica's is 9.9 eV against a measured 8.9 (Afanas'ev and Stesmans, 2000), and MgO's barriers on GaN are 2.3 eV for holes and 0.1 for electrons, against a measured 1.2 and 2.8 (Supardan and colleagues, 2019)."], "against_photoemission": "This very pair wasn't compared. In the check's HfO₂ on GaN, the barrier for holes is 0.31 eV above the median of 2 series of measurements (whose values span 1.3 eV). This design may miss by another amount.", "quench_ps": 13.8, "partly_crystallised": false, "strongest_bragg_peak_of_the_cations": 0.245, "barriers_ev": {"electrons": 1.905, "holes": 1.03}, "r2scan_gap_at_one_k_point_ev": 2.232, "largest_force_left_ev_angstrom": 0.093, "structure_from_learned_potential": {"lattice_angstrom": [[9.567, 5.524, 0.0], [-9.567, 5.524, 0.0], [0.0, 0.0, 44.177]], "sites_fractional": [["Ga", 0.9987, 0.5003, 0.636], ["Ga", 0.1672, 0.8332, 0.6359], ["Ga", 0.9985, 0.9992, 0.6342], ["Ga", 0.1622, 0.3302, 0.634], ["Ga", 0.3271, 0.6605, 0.6347], ["Ga", 0.3347, 0.165, 0.6339], ["Ga", 0.492, 0.4933, 0.6337], ["Ga", 0.6639, 0.8281, 0.6337], ["Ga", 0.4971, 0.996, 0.6331], ["Ga", 0.6659, 0.3315, 0.637], ["Ga", 0.8356, 0.6684, 0.6345], ["Ga", 0.8282, 0.1662, 0.6343], ["N", 0.1653, 0.6669, 0.6205], ["N", 0.331, 0.9959, 0.6195], ["N", 0.1659, 0.1651, 0.6205], ["N", 0.3277, 0.4963, 0.6199], ["N", 0.496, 0.8269, 0.6201], ["N", 0.5016, 0.3326, 0.6204], ["N", 0.6639, 0.661, 0.6204], ["N", 0.8302, 0.9984, 0.6209], ["N", 0.6629, 0.1644, 0.6203], ["N", 0.8321, 0.4998, 0.6214], ["N", 0.0017, 0.8345, 0.6207], ["N", 0.9961, 0.3321, 0.6206], ["Ga", 0.1665, 0.667, 0.5765], ["Ga", 0.3326, 0.999, 0.5759], ["Ga", 0.1669, 0.1665, 0.5762], ["Ga", 0.3327, 0.4999, 0.5759], ["Ga", 0.4992, 0.8322, 0.5761], ["Ga", 0.501, 0.3332, 0.5764], ["Ga", 0.6665, 0.6657, 0.5762], ["Ga", 0.8329, 1.0, 0.5763], ["Ga", 0.6662, 0.1669, 0.5762], ["Ga", 0.8331, 0.4996, 0.5769], ["Ga", 0.0008, 0.8334, 0.5763], ["Ga", 0.9996, 0.3338, 0.5764], ["N", 0.0, 0.5, 0.5618], ["N", 0.1667, 0.8333, 0.5618], ["N", 0.0, 0.0, 0.5618], ["N", 0.1667, 0.3333, 0.5618], ["N", 0.3333, 0.6667, 0.5618], ["N", 0.3333, 0.1667, 0.5618], ["N", 0.5, 0.5, 0.5618], ["N", 0.6667, 0.8333, 0.5618], ["N", 0.5, 0.0, 0.5618], ["N", 0.6667, 0.3333, 0.5618], ["N", 0.8333, 0.6667, 0.5618], ["N", 0.8333, 0.1667, 0.5618], ["Ga", 0.0, 0.5, 0.5175], ["Ga", 0.1667, 0.8333, 0.5175], ["Ga", 0.0, 0.0, 0.5175], ["Ga", 0.1667, 0.3333, 0.5175], ["Ga", 0.3333, 0.6667, 0.5175], ["Ga", 0.3333, 0.1667, 0.5175], ["Ga", 0.5, 0.5, 0.5175], ["Ga", 0.6667, 0.8333, 0.5175], ["Ga", 0.5, 0.0, 0.5175], ["Ga", 0.6667, 0.3333, 0.5175], ["Ga", 0.8333, 0.6667, 0.5175], ["Ga", 0.8333, 0.1667, 0.5175], ["N", 0.1667, 0.6667, 0.503], ["N", 0.3333, 1.0, 0.503], ["N", 0.1667, 0.1667, 0.503], ["N", 0.3333, 0.5, 0.503], ["N", 0.5, 0.8333, 0.503], ["N", 0.5, 0.3333, 0.503], ["N", 0.6667, 0.6667, 0.503], ["N", 0.8333, 1.0, 0.503], ["N", 0.6667, 0.1667, 0.503], ["N", 0.8333, 0.5, 0.503], ["N", 0.0, 0.8333, 0.503], ["N", 1.0, 0.3333, 0.503], ["Ga", 0.1667, 0.6667, 0.4587], ["Ga", 0.3333, 1.0, 0.4587], ["Ga", 0.1667, 0.1667, 0.4587], ["Ga", 0.3333, 0.5, 0.4587], ["Ga", 0.5, 0.8333, 0.4587], ["Ga", 0.5, 0.3333, 0.4587], ["Ga", 0.6667, 0.6667, 0.4587], ["Ga", 0.8333, 1.0, 0.4587], ["Ga", 0.6667, 0.1667, 0.4587], ["Ga", 0.8333, 0.5, 0.4587], ["Ga", 0.0, 0.8333, 0.4587], ["Ga", 1.0, 0.3333, 0.4587], ["N", 0.0, 0.5, 0.4443], ["N", 0.1667, 0.8333, 0.4443], ["N", 0.0, 0.0, 0.4443], ["N", 0.1667, 0.3333, 0.4443], ["N", 0.3333, 0.6667, 0.4443], ["N", 0.3333, 0.1667, 0.4443], ["N", 0.5, 0.5, 0.4443], ["N", 0.6667, 0.8333, 0.4443], ["N", 0.5, 0.0, 0.4443], ["N", 0.6667, 0.3333, 0.4443], ["N", 0.8333, 0.6667, 0.4443], ["N", 0.8333, 0.1667, 0.4443], ["Ga", 0.0, 0.5, 0.4], ["Ga", 0.1667, 0.8333, 0.4], ["Ga", 0.0, 0.0, 0.4], ["Ga", 0.1667, 0.3333, 0.4], ["Ga", 0.3333, 0.6667, 0.4], ["Ga", 0.3333, 0.1667, 0.4], ["Ga", 0.5, 0.5, 0.4], ["Ga", 0.6667, 0.8333, 0.4], ["Ga", 0.5, 0.0, 0.4], ["Ga", 0.6667, 0.3333, 0.4], ["Ga", 0.8333, 0.6667, 0.4], ["Ga", 0.8333, 0.1667, 0.4], ["N", 0.1667, 0.6667, 0.3855], ["N", 0.3333, 1.0, 0.3855], ["N", 0.1667, 0.1667, 0.3855], ["N", 0.3333, 0.5, 0.3855], ["N", 0.5, 0.8333, 0.3855], ["N", 0.5, 0.3333, 0.3855], ["N", 0.6667, 0.6667, 0.3855], ["N", 0.8333, 1.0, 0.3855], ["N", 0.6667, 0.1667, 0.3855], ["N", 0.8333, 0.5, 0.3855], ["N", 0.0, 0.8333, 0.3855], ["N", 1.0, 0.3333, 0.3855], ["H", 0.3333, 1.0, 0.3624], ["H", 0.1667, 0.1667, 0.3624], ["H", 0.3333, 0.5, 0.3624], ["H", 0.5, 0.8333, 0.3624], ["H", 0.6667, 0.6667, 0.3624], ["H", 0.6667, 0.1667, 0.3624], ["H", 0.8333, 0.5, 0.3624], ["H", 0.0, 0.8333, 0.3624], ["H", 1.0, 0.3333, 0.3624], ["Ga", 0.0007, 0.5001, 0.9993], ["Ga", 0.1674, 0.8317, 0.0007], ["Ga", 0.9972, 0.9963, 0.9992], ["Ga", 0.166, 0.3303, 0.0002], ["Ga", 0.3393, 0.6691, 0.001], ["Ga", 0.3375, 0.1588, 0.996], ["Ga", 0.5011, 0.5006, 0.0016], ["Ga", 0.6698, 0.8338, 0.0054], ["Ga", 0.5007, 0.9931, 0.9989], ["Ga", 0.6665, 0.335, 0.9999], ["Ga", 0.8348, 0.6663, 0.0005], ["Ga", 0.8354, 0.1648, 0.0004], ["N", 0.1686, 0.6644, 0.014], ["N", 0.3358, 0.9963, 0.0144], ["N", 0.1701, 0.1632, 0.012], ["N", 0.3317, 0.4971, 0.0146], ["N", 0.5012, 0.8326, 0.0168], ["N", 0.4976, 0.3295, 0.0135], ["N", 0.6685, 0.6635, 0.016], ["N", 0.8377, 0.0032, 0.0163], ["N", 0.6661, 0.1654, 0.0127], ["N", 0.8337, 0.4991, 0.0147], ["N", 0.0014, 0.8336, 0.0147], ["N", 0.0017, 0.334, 0.0144], ["Ga", 0.1668, 0.6662, 0.0585], ["Ga", 0.334, 1.0, 0.0583], ["Ga", 0.1678, 0.1659, 0.0575], ["Ga", 0.3329, 0.4997, 0.0589], ["Ga", 0.4994, 0.8336, 0.0599], ["Ga", 0.4991, 0.3318, 0.0582], ["Ga", 0.6672, 0.6656, 0.0597], ["Ga", 0.835, 0.0015, 0.0597], ["Ga", 0.6662, 0.1661, 0.058], ["Ga", 0.8335, 0.4999, 0.0587], ["Ga", 0.0003, 0.8338, 0.0588], ["Ga", 0.0005, 0.3339, 0.0586], ["N", 0.0, 0.5, 0.0733], ["N", 0.1667, 0.8333, 0.0733], ["N", 0.0, 0.0, 0.0733], ["N", 0.1667, 0.3333, 0.0733], ["N", 0.3333, 0.6667, 0.0733], ["N", 0.3333, 0.1667, 0.0733], ["N", 0.5, 0.5, 0.0733], ["N", 0.6667, 0.8333, 0.0733], ["N", 0.5, 0.0, 0.0733], ["N", 0.6667, 0.3333, 0.0733], ["N", 0.8333, 0.6667, 0.0733], ["N", 0.8333, 0.1667, 0.0733], ["Ga", 0.0, 0.5, 0.1176], ["Ga", 0.1667, 0.8333, 0.1176], ["Ga", 0.0, 0.0, 0.1176], ["Ga", 0.1667, 0.3333, 0.1176], ["Ga", 0.3333, 0.6667, 0.1176], ["Ga", 0.3333, 0.1667, 0.1176], ["Ga", 0.5, 0.5, 0.1176], ["Ga", 0.6667, 0.8333, 0.1176], ["Ga", 0.5, 0.0, 0.1176], ["Ga", 0.6667, 0.3333, 0.1176], ["Ga", 0.8333, 0.6667, 0.1176], ["Ga", 0.8333, 0.1667, 0.1176], ["N", 0.1667, 0.6667, 0.1321], ["N", 0.3333, 1.0, 0.1321], ["N", 0.1667, 0.1667, 0.1321], ["N", 0.3333, 0.5, 0.1321], ["N", 0.5, 0.8333, 0.1321], ["N", 0.5, 0.3333, 0.1321], ["N", 0.6667, 0.6667, 0.1321], ["N", 0.8333, 1.0, 0.1321], ["N", 0.6667, 0.1667, 0.1321], ["N", 0.8333, 0.5, 0.1321], ["N", 0.0, 0.8333, 0.1321], ["N", 1.0, 0.3333, 0.1321], ["Ga", 0.1667, 0.6667, 0.1764], ["Ga", 0.3333, 1.0, 0.1764], ["Ga", 0.1667, 0.1667, 0.1764], ["Ga", 0.3333, 0.5, 0.1764], ["Ga", 0.5, 0.8333, 0.1764], ["Ga", 0.5, 0.3333, 0.1764], ["Ga", 0.6667, 0.6667, 0.1764], ["Ga", 0.8333, 1.0, 0.1764], ["Ga", 0.6667, 0.1667, 0.1764], ["Ga", 0.8333, 0.5, 0.1764], ["Ga", 0.0, 0.8333, 0.1764], ["Ga", 1.0, 0.3333, 0.1764], ["N", 0.0, 0.5, 0.1909], ["N", 0.1667, 0.8333, 0.1909], ["N", 0.0, 0.0, 0.1909], ["N", 0.1667, 0.3333, 0.1909], ["N", 0.3333, 0.6667, 0.1909], ["N", 0.3333, 0.1667, 0.1909], ["N", 0.5, 0.5, 0.1909], ["N", 0.6667, 0.8333, 0.1909], ["N", 0.5, 0.0, 0.1909], ["N", 0.6667, 0.3333, 0.1909], ["N", 0.8333, 0.6667, 0.1909], ["N", 0.8333, 0.1667, 0.1909], ["Ga", 0.0, 0.5, 0.2352], ["Ga", 0.1667, 0.8333, 0.2352], ["Ga", 0.0, 0.0, 0.2352], ["Ga", 0.1667, 0.3333, 0.2352], ["Ga", 0.3333, 0.6667, 0.2352], ["Ga", 0.3333, 0.1667, 0.2352], ["Ga", 0.5, 0.5, 0.2352], ["Ga", 0.6667, 0.8333, 0.2352], ["Ga", 0.5, 0.0, 0.2352], ["Ga", 0.6667, 0.3333, 0.2352], ["Ga", 0.8333, 0.6667, 0.2352], ["Ga", 0.8333, 0.1667, 0.2352], ["N", 0.1667, 0.6667, 0.2496], ["N", 0.3333, 1.0, 0.2496], ["N", 0.1667, 0.1667, 0.2496], ["N", 0.3333, 0.5, 0.2496], ["N", 0.5, 0.8333, 0.2496], ["N", 0.5, 0.3333, 0.2496], ["N", 0.6667, 0.6667, 0.2496], ["N", 0.8333, 1.0, 0.2496], ["N", 0.6667, 0.1667, 0.2496], ["N", 0.8333, 0.5, 0.2496], ["N", 0.0, 0.8333, 0.2496], ["N", 1.0, 0.3333, 0.2496], ["H", 0.3333, 1.0, 0.2727], ["H", 0.1667, 0.1667, 0.2727], ["H", 0.3333, 0.5, 0.2727], ["H", 0.5, 0.8333, 0.2727], ["H", 0.6667, 0.6667, 0.2727], ["H", 0.6667, 0.1667, 0.2727], ["H", 0.8333, 0.5, 0.2727], ["H", 0.0, 0.8333, 0.2727], ["H", 1.0, 0.3333, 0.2727], ["O", 0.9528, 0.8112, 0.9085], ["O", 0.3627, 0.1286, 0.9557], ["O", 0.8487, 0.1503, 0.7347], ["Hf", 0.5526, 0.082, 0.8723], ["Be", 0.4877, 0.8403, 0.8316], ["Hf", 0.9996, 0.9612, 0.8772], ["O", 0.6603, 0.498, 0.7299], ["O", 0.9164, 0.3761, 0.8039], ["Hf", 0.5045, 0.3985, 0.7647], ["O", 0.3579, 0.1508, 0.6737], ["O", 0.9592, 0.2941, 0.9059], ["O", 0.8134, 0.482, 0.8395], ["Hf", 0.6281, 0.7719, 0.7633], ["Hf", 0.9938, 0.6059, 0.8147], ["O", 0.584, 0.5631, 0.8388], ["O", 0.3307, 0.2664, 0.7883], ["O", 0.8374, 0.7042, 0.6761], ["Hf", 0.7029, 0.2771, 0.8134], ["O", 0.097, 0.8146, 0.8211], ["O", 0.8464, 0.6875, 0.9588], ["O", 0.0918, 0.5774, 0.8509], ["O", 0.1389, 0.141, 0.9013], ["O", 0.5189, 0.5722, 0.7814], ["O", 0.8676, 0.7672, 0.8514], ["Hf", 0.9448, 0.373, 0.8655], ["O", 0.9927, 0.6985, 0.7251], ["O", 0.5883, 0.7862, 0.9149], ["Be", 0.5631, 0.8594, 0.8891], ["Hf", 0.9828, 0.162, 0.7015], ["Hf", 0.4879, 0.8118, 0.6992], ["O", 0.6385, 0.7978, 0.6753], ["O", 0.9893, 0.0053, 0.6767], ["O", 0.6052, 0.9049, 0.7362], ["Hf", 0.3393, 0.9583, 0.9323], ["O", 0.6754, 0.3591, 0.9571], ["O", 0.1737, 0.7799, 0.9041], ["Hf", 0.3414, 0.2366, 0.8798], ["Hf", 0.2881, 0.9981, 0.8196], ["Hf", 0.6512, 0.6275, 0.6977], ["O", 0.4884, 0.9694, 0.6749], ["O", 0.4863, 0.944, 0.9576], ["O", 0.8648, 0.9883, 0.9036], ["Hf", 0.9318, 0.8635, 0.809], ["O", 0.4919, 0.6388, 0.7236], ["Be", 0.893, 0.0668, 0.7611], ["O", 0.6629, 0.1241, 0.7859], ["O", 0.7509, 0.2236, 0.8538], ["O", 0.4385, 0.8874, 0.8985], ["O", 0.5647, 0.3638, 0.884], ["O", 0.3601, 0.8833, 0.84], ["O", 0.4711, 0.4888, 0.6757], ["O", 0.1642, 0.8249, 0.9587], ["O", 0.6907, 0.3231, 0.6774], ["Hf", 0.3005, 0.4513, 0.7077], ["O", 0.6035, 0.9327, 0.8574], ["O", 0.377, 0.0819, 0.8938], ["O", 0.0487, 0.587, 0.7728], ["Hf", 0.0022, 0.1594, 0.931], ["O", 0.199, 0.0814, 0.8493], ["O", 0.1314, 0.2918, 0.7326], ["O", 0.6684, 0.3893, 0.7807], ["O", 0.9522, 0.0211, 0.8371], ["O", 0.4961, 0.1624, 0.8343], ["Hf", 0.7199, 0.5648, 0.8652], ["O", 0.1905, 0.5314, 0.7307], ["Hf", 0.3997, 0.5271, 0.8227], ["Hf", 0.2681, 0.7147, 0.8747], ["Hf", 0.505, 0.9786, 0.7652], ["Hf", 0.1414, 0.658, 0.7068], ["O", 0.5153, 0.8277, 0.7928], ["O", 0.8105, 0.9136, 0.7811], ["O", 0.3175, 0.6463, 0.6783], ["O", 0.779, 0.7716, 0.7296], ["Hf", 0.124, 0.2068, 0.8222], ["Hf", 0.0593, 0.3994, 0.7686], ["O", 0.3121, 0.3488, 0.846], ["O", 0.2153, 0.4428, 0.7967], ["O", 0.1146, 0.0219, 0.7918], ["O", 0.8587, 0.1886, 0.9586], ["Hf", 0.9987, 0.6756, 0.931], ["O", 0.3755, 0.375, 0.9131], ["O", 0.1887, 0.0085, 0.7259], ["O", 0.3994, 0.6798, 0.8446], ["O", 0.2582, 0.5629, 0.9003], ["O", 0.1738, 0.8405, 0.6787], ["O", 0.98, 0.0246, 0.7351], ["O", 0.6575, 0.1774, 0.9099], ["O", 0.8317, 0.1713, 0.6769], ["Hf", 0.3197, 0.5009, 0.9353], ["O", 0.8695, 0.3953, 0.7354], ["O", 0.3491, 0.0007, 0.7782], ["O", 0.9613, 0.994, 0.958], ["O", 0.9804, 0.5072, 0.9577], ["O", 0.5376, 0.1202, 0.7277], ["Hf", 0.7345, 0.2339, 0.7103], ["O", 0.0453, 0.2909, 0.8482], ["Hf", 0.3509, 0.0177, 0.7021], ["Hf", 0.8439, 0.548, 0.7523], ["Hf", 0.1847, 0.154, 0.7544], ["O", 0.668, 0.839, 0.9648], ["O", 0.1541, 0.3217, 0.6762], ["Hf", 0.572, 0.424, 0.9288], ["O", 0.3794, 0.6757, 0.9597], ["O", 0.024, 0.5273, 0.6764], ["O", 0.3666, 0.3257, 0.7302], ["O", 0.8648, 0.6686, 0.7891], ["O", 0.4949, 0.5039, 0.9596], ["O", 0.688, 0.6097, 0.9095], ["O", 0.0202, 0.1897, 0.7814], ["Be", 0.529, 0.8173, 0.9478], ["Hf", 0.8182, 0.3203, 0.9328], ["O", 0.8845, 0.4944, 0.9028], ["Hf", 0.9769, 0.8645, 0.7095], ["Hf", 0.7795, 0.8101, 0.9319], ["O", 0.1617, 0.3344, 0.9565], ["O", 0.3372, 0.8332, 0.7239]]}, "structure_after_r2scan": {"lattice_angstrom": [[9.567, 5.524, 0.0], [-9.567, 5.524, 0.0], [0.0, 0.0, 44.177]], "sites_fractional": [["Ga", 0.0002, 0.5011, 0.6363], ["Ga", 0.1689, 0.8342, 0.6359], ["Ga", 0.0001, 0.0002, 0.6343], ["Ga", 0.164, 0.3313, 0.6341], ["Ga", 0.3285, 0.6613, 0.635], ["Ga", 0.336, 0.1658, 0.6342], ["Ga", 0.4938, 0.494, 0.6339], ["Ga", 0.6653, 0.8292, 0.634], ["Ga", 0.499, 0.9969, 0.6332], ["Ga", 0.6675, 0.3319, 0.637], ["Ga", 0.837, 0.6691, 0.6348], ["Ga", 0.8303, 0.1672, 0.6345], ["N", 0.167, 0.6677, 0.6206], ["N", 0.3329, 0.9971, 0.6196], ["N", 0.1673, 0.166, 0.6205], ["N", 0.3295, 0.4973, 0.62], ["N", 0.4974, 0.8276, 0.6203], ["N", 0.5028, 0.3331, 0.6205], ["N", 0.6655, 0.6621, 0.6206], ["N", 0.8317, 0.9992, 0.621], ["N", 0.6649, 0.165, 0.6203], ["N", 0.8336, 0.5006, 0.6214], ["N", 0.003, 0.8353, 0.6208], ["N", 0.998, 0.3332, 0.6207], ["Ga", 0.1667, 0.6671, 0.5766], ["Ga", 0.3328, 0.9991, 0.5761], ["Ga", 0.1671, 0.1667, 0.5763], ["Ga", 0.3328, 0.5, 0.576], ["Ga", 0.4992, 0.8323, 0.5762], ["Ga", 0.5012, 0.3333, 0.5765], ["Ga", 0.6666, 0.6658, 0.5764], ["Ga", 0.8331, 0.0002, 0.5764], ["Ga", 0.6665, 0.167, 0.5763], ["Ga", 0.8333, 0.4998, 0.5771], ["Ga", 0.0009, 0.8335, 0.5764], ["Ga", 0.9998, 0.3339, 0.5765], ["N", 0.0, 0.5, 0.5618], ["N", 0.1667, 0.8333, 0.5618], ["N", 0.0, 0.0, 0.5618], ["N", 0.1667, 0.3333, 0.5618], ["N", 0.3333, 0.6667, 0.5618], ["N", 0.3333, 0.1667, 0.5618], ["N", 0.5, 0.5, 0.5618], ["N", 0.6667, 0.8333, 0.5618], ["N", 0.5, 0.0, 0.5618], ["N", 0.6667, 0.3333, 0.5618], ["N", 0.8333, 0.6667, 0.5618], ["N", 0.8333, 0.1667, 0.5618], ["Ga", 0.0, 0.5, 0.5175], ["Ga", 0.1667, 0.8333, 0.5175], ["Ga", 0.0, 0.0, 0.5175], ["Ga", 0.1667, 0.3333, 0.5175], ["Ga", 0.3333, 0.6667, 0.5175], ["Ga", 0.3333, 0.1667, 0.5175], ["Ga", 0.5, 0.5, 0.5175], ["Ga", 0.6667, 0.8333, 0.5175], ["Ga", 0.5, 0.0, 0.5175], ["Ga", 0.6667, 0.3333, 0.5175], ["Ga", 0.8333, 0.6667, 0.5175], ["Ga", 0.8333, 0.1667, 0.5175], ["N", 0.1667, 0.6667, 0.503], ["N", 0.3333, 1.0, 0.503], ["N", 0.1667, 0.1667, 0.503], ["N", 0.3333, 0.5, 0.503], ["N", 0.5, 0.8333, 0.503], ["N", 0.5, 0.3333, 0.503], ["N", 0.6667, 0.6667, 0.503], ["N", 0.8333, 1.0, 0.503], ["N", 0.6667, 0.1667, 0.503], ["N", 0.8333, 0.5, 0.503], ["N", 0.0, 0.8333, 0.503], ["N", 1.0, 0.3333, 0.503], ["Ga", 0.1667, 0.6667, 0.4587], ["Ga", 0.3333, 1.0, 0.4587], ["Ga", 0.1667, 0.1667, 0.4587], ["Ga", 0.3333, 0.5, 0.4587], ["Ga", 0.5, 0.8333, 0.4587], ["Ga", 0.5, 0.3333, 0.4587], ["Ga", 0.6667, 0.6667, 0.4587], ["Ga", 0.8333, 1.0, 0.4587], ["Ga", 0.6667, 0.1667, 0.4587], ["Ga", 0.8333, 0.5, 0.4587], ["Ga", 0.0, 0.8333, 0.4587], ["Ga", 1.0, 0.3333, 0.4587], ["N", 0.0, 0.5, 0.4443], ["N", 0.1667, 0.8333, 0.4443], ["N", 0.0, 0.0, 0.4443], ["N", 0.1667, 0.3333, 0.4443], ["N", 0.3333, 0.6667, 0.4443], ["N", 0.3333, 0.1667, 0.4443], ["N", 0.5, 0.5, 0.4443], ["N", 0.6667, 0.8333, 0.4443], ["N", 0.5, 0.0, 0.4443], ["N", 0.6667, 0.3333, 0.4443], ["N", 0.8333, 0.6667, 0.4443], ["N", 0.8333, 0.1667, 0.4443], ["Ga", 0.0, 0.5, 0.4], ["Ga", 0.1667, 0.8333, 0.4], ["Ga", 0.0, 0.0, 0.4], ["Ga", 0.1667, 0.3333, 0.4], ["Ga", 0.3333, 0.6667, 0.4], ["Ga", 0.3333, 0.1667, 0.4], ["Ga", 0.5, 0.5, 0.4], ["Ga", 0.6667, 0.8333, 0.4], ["Ga", 0.5, 0.0, 0.4], ["Ga", 0.6667, 0.3333, 0.4], ["Ga", 0.8333, 0.6667, 0.4], ["Ga", 0.8333, 0.1667, 0.4], ["N", 0.1667, 0.6667, 0.3855], ["N", 0.3333, 1.0, 0.3855], ["N", 0.1667, 0.1667, 0.3855], ["N", 0.3333, 0.5, 0.3855], ["N", 0.5, 0.8333, 0.3855], ["N", 0.5, 0.3333, 0.3855], ["N", 0.6667, 0.6667, 0.3855], ["N", 0.8333, 1.0, 0.3855], ["N", 0.6667, 0.1667, 0.3855], ["N", 0.8333, 0.5, 0.3855], ["N", 0.0, 0.8333, 0.3855], ["N", 1.0, 0.3333, 0.3855], ["H", 0.3333, 1.0, 0.3624], ["H", 0.1667, 0.1667, 0.3624], ["H", 0.3333, 0.5, 0.3624], ["H", 0.5, 0.8333, 0.3624], ["H", 0.6667, 0.6667, 0.3624], ["H", 0.6667, 0.1667, 0.3624], ["H", 0.8333, 0.5, 0.3624], ["H", 0.0, 0.8333, 0.3624], ["H", 1.0, 0.3333, 0.3624], ["Ga", 0.0001, 0.504, 0.9987], ["Ga", 0.1673, 0.8353, 0.0009], ["Ga", 0.9973, 0.002, 0.9989], ["Ga", 0.1667, 0.3348, 0.0], ["Ga", 0.3394, 0.6723, 0.0013], ["Ga", 0.3359, 0.1611, 0.9966], ["Ga", 0.5022, 0.5042, 0.0015], ["Ga", 0.6697, 0.8377, 0.0055], ["Ga", 0.4993, 0.996, 0.9991], ["Ga", 0.6656, 0.3375, 0.9997], ["Ga", 0.8331, 0.67, 0.0003], ["Ga", 0.8352, 0.1691, 0.9997], ["N", 0.1683, 0.6673, 0.014], ["N", 0.3354, 0.999, 0.0149], ["N", 0.1699, 0.1675, 0.0122], ["N", 0.3327, 0.5003, 0.0146], ["N", 0.5011, 0.8359, 0.017], ["N", 0.4972, 0.3323, 0.0136], ["N", 0.6684, 0.6677, 0.0162], ["N", 0.8381, 0.008, 0.0162], ["N", 0.6659, 0.1683, 0.0127], ["N", 0.8334, 0.5028, 0.0145], ["N", 0.0004, 0.8374, 0.0143], ["N", 0.0019, 0.3379, 0.0141], ["Ga", 0.1666, 0.6665, 0.0584], ["Ga", 0.334, 0.0002, 0.0585], ["Ga", 0.1677, 0.1665, 0.0575], ["Ga", 0.3329, 0.4999, 0.0588], ["Ga", 0.4993, 0.8341, 0.0599], ["Ga", 0.499, 0.3322, 0.0581], ["Ga", 0.6672, 0.6661, 0.0597], ["Ga", 0.8352, 0.0023, 0.0595], ["Ga", 0.6662, 0.1664, 0.0579], ["Ga", 0.8335, 0.5004, 0.0585], ["Ga", 0.9999, 0.8342, 0.0585], ["Ga", 0.0004, 0.3344, 0.0583], ["N", 0.0, 0.5, 0.0733], ["N", 0.1667, 0.8333, 0.0733], ["N", 0.0, 0.0, 0.0733], ["N", 0.1667, 0.3333, 0.0733], ["N", 0.3333, 0.6667, 0.0733], ["N", 0.3333, 0.1667, 0.0733], ["N", 0.5, 0.5, 0.0733], ["N", 0.6667, 0.8333, 0.0733], ["N", 0.5, 0.0, 0.0733], ["N", 0.6667, 0.3333, 0.0733], ["N", 0.8333, 0.6667, 0.0733], ["N", 0.8333, 0.1667, 0.0733], ["Ga", 0.0, 0.5, 0.1176], ["Ga", 0.1667, 0.8333, 0.1176], ["Ga", 0.0, 0.0, 0.1176], ["Ga", 0.1667, 0.3333, 0.1176], ["Ga", 0.3333, 0.6667, 0.1176], ["Ga", 0.3333, 0.1667, 0.1176], ["Ga", 0.5, 0.5, 0.1176], ["Ga", 0.6667, 0.8333, 0.1176], ["Ga", 0.5, 0.0, 0.1176], ["Ga", 0.6667, 0.3333, 0.1176], ["Ga", 0.8333, 0.6667, 0.1176], ["Ga", 0.8333, 0.1667, 0.1176], ["N", 0.1667, 0.6667, 0.1321], ["N", 0.3333, 1.0, 0.1321], ["N", 0.1667, 0.1667, 0.1321], ["N", 0.3333, 0.5, 0.1321], ["N", 0.5, 0.8333, 0.1321], ["N", 0.5, 0.3333, 0.1321], ["N", 0.6667, 0.6667, 0.1321], ["N", 0.8333, 1.0, 0.1321], ["N", 0.6667, 0.1667, 0.1321], ["N", 0.8333, 0.5, 0.1321], ["N", 0.0, 0.8333, 0.1321], ["N", 1.0, 0.3333, 0.1321], ["Ga", 0.1667, 0.6667, 0.1764], ["Ga", 0.3333, 1.0, 0.1764], ["Ga", 0.1667, 0.1667, 0.1764], ["Ga", 0.3333, 0.5, 0.1764], ["Ga", 0.5, 0.8333, 0.1764], ["Ga", 0.5, 0.3333, 0.1764], ["Ga", 0.6667, 0.6667, 0.1764], ["Ga", 0.8333, 1.0, 0.1764], ["Ga", 0.6667, 0.1667, 0.1764], ["Ga", 0.8333, 0.5, 0.1764], ["Ga", 0.0, 0.8333, 0.1764], ["Ga", 1.0, 0.3333, 0.1764], ["N", 0.0, 0.5, 0.1909], ["N", 0.1667, 0.8333, 0.1909], ["N", 0.0, 0.0, 0.1909], ["N", 0.1667, 0.3333, 0.1909], ["N", 0.3333, 0.6667, 0.1909], ["N", 0.3333, 0.1667, 0.1909], ["N", 0.5, 0.5, 0.1909], ["N", 0.6667, 0.8333, 0.1909], ["N", 0.5, 0.0, 0.1909], ["N", 0.6667, 0.3333, 0.1909], ["N", 0.8333, 0.6667, 0.1909], ["N", 0.8333, 0.1667, 0.1909], ["Ga", 0.0, 0.5, 0.2352], ["Ga", 0.1667, 0.8333, 0.2352], ["Ga", 0.0, 0.0, 0.2352], ["Ga", 0.1667, 0.3333, 0.2352], ["Ga", 0.3333, 0.6667, 0.2352], ["Ga", 0.3333, 0.1667, 0.2352], ["Ga", 0.5, 0.5, 0.2352], ["Ga", 0.6667, 0.8333, 0.2352], ["Ga", 0.5, 0.0, 0.2352], ["Ga", 0.6667, 0.3333, 0.2352], ["Ga", 0.8333, 0.6667, 0.2352], ["Ga", 0.8333, 0.1667, 0.2352], ["N", 0.1667, 0.6667, 0.2496], ["N", 0.3333, 1.0, 0.2496], ["N", 0.1667, 0.1667, 0.2496], ["N", 0.3333, 0.5, 0.2496], ["N", 0.5, 0.8333, 0.2496], ["N", 0.5, 0.3333, 0.2496], ["N", 0.6667, 0.6667, 0.2496], ["N", 0.8333, 1.0, 0.2496], ["N", 0.6667, 0.1667, 0.2496], ["N", 0.8333, 0.5, 0.2496], ["N", 0.0, 0.8333, 0.2496], ["N", 1.0, 0.3333, 0.2496], ["H", 0.3333, 1.0, 0.2727], ["H", 0.1667, 0.1667, 0.2727], ["H", 0.3333, 0.5, 0.2727], ["H", 0.5, 0.8333, 0.2727], ["H", 0.6667, 0.6667, 0.2727], ["H", 0.6667, 0.1667, 0.2727], ["H", 0.8333, 0.5, 0.2727], ["H", 0.0, 0.8333, 0.2727], ["H", 1.0, 0.3333, 0.2727], ["O", 0.9607, 0.832, 0.9101], ["O", 0.3516, 0.1222, 0.9569], ["O", 0.8541, 0.1541, 0.7351], ["Hf", 0.5534, 0.0859, 0.8724], ["Be", 0.4878, 0.8437, 0.8322], ["Hf", 0.007, 0.977, 0.8776], ["O", 0.6611, 0.5005, 0.73], ["O", 0.9259, 0.3769, 0.8077], ["Hf", 0.5087, 0.4011, 0.7646], ["O", 0.3549, 0.151, 0.6741], ["O", 0.9608, 0.3124, 0.9046], ["O", 0.8132, 0.485, 0.8391], ["Hf", 0.6337, 0.7764, 0.7635], ["Hf", 0.994, 0.6106, 0.8154], ["O", 0.5949, 0.5823, 0.8385], ["O", 0.3339, 0.2697, 0.7884], ["O", 0.8395, 0.7044, 0.6763], ["Hf", 0.7036, 0.28, 0.8138], ["O", 0.1041, 0.8194, 0.8205], ["O", 0.8353, 0.6904, 0.9584], ["O", 0.0887, 0.5795, 0.8522], ["O", 0.1448, 0.1582, 0.9014], ["O", 0.5235, 0.5746, 0.7809], ["O", 0.883, 0.7763, 0.852], ["Hf", 0.9524, 0.3667, 0.8607], ["O", 0.9981, 0.7027, 0.7255], ["O", 0.5877, 0.7975, 0.9158], ["Be", 0.5598, 0.8637, 0.8893], ["Hf", 0.9867, 0.1646, 0.7016], ["Hf", 0.4896, 0.8127, 0.6995], ["O", 0.6411, 0.8006, 0.6755], ["O", 0.9929, 0.0074, 0.6767], ["O", 0.6082, 0.9069, 0.7363], ["Hf", 0.3356, 0.9621, 0.9324], ["O", 0.6718, 0.3614, 0.9574], ["O", 0.1687, 0.7807, 0.904], ["Hf", 0.3515, 0.2503, 0.8807], ["Hf", 0.2927, 0.0044, 0.8194], ["Hf", 0.6536, 0.6301, 0.6979], ["O", 0.4914, 0.971, 0.6749], ["O", 0.4819, 0.9473, 0.9581], ["O", 0.8691, 0.0047, 0.9029], ["Hf", 0.9392, 0.8697, 0.8094], ["O", 0.4935, 0.6414, 0.7236], ["Be", 0.8989, 0.0705, 0.7612], ["O", 0.6694, 0.1301, 0.7858], ["O", 0.7518, 0.2223, 0.8536], ["O", 0.4352, 0.8911, 0.8985], ["O", 0.5726, 0.3787, 0.8838], ["O", 0.3643, 0.8906, 0.8401], ["O", 0.4737, 0.4909, 0.6759], ["O", 0.1613, 0.8281, 0.9592], ["O", 0.6889, 0.3221, 0.6775], ["Hf", 0.3033, 0.4537, 0.7078], ["O", 0.6036, 0.9348, 0.8578], ["O", 0.3797, 0.0904, 0.894], ["O", 0.0417, 0.5811, 0.7735], ["Hf", 0.0043, 0.1748, 0.9303], ["O", 0.2086, 0.0913, 0.8496], ["O", 0.1358, 0.2944, 0.7326], ["O", 0.6737, 0.3946, 0.7809], ["O", 0.9621, 0.0281, 0.8365], ["O", 0.5019, 0.1706, 0.8342], ["Hf", 0.7283, 0.5767, 0.8651], ["O", 0.1923, 0.5336, 0.7312], ["Hf", 0.4091, 0.5376, 0.8226], ["Hf", 0.2668, 0.7181, 0.8751], ["Hf", 0.5113, 0.9829, 0.7657], ["Hf", 0.1434, 0.6592, 0.7068], ["O", 0.5194, 0.831, 0.7932], ["O", 0.8152, 0.9183, 0.7812], ["O", 0.3186, 0.6467, 0.6784], ["O", 0.7825, 0.7726, 0.7299], ["Hf", 0.1412, 0.2122, 0.821], ["Hf", 0.0636, 0.4002, 0.7693], ["O", 0.3269, 0.3594, 0.8455], ["O", 0.2212, 0.4475, 0.7964], ["O", 0.1231, 0.0274, 0.792], ["O", 0.8606, 0.2024, 0.9581], ["Hf", 0.9948, 0.6854, 0.9313], ["O", 0.3909, 0.3883, 0.9143], ["O", 0.1922, 0.0076, 0.7262], ["O", 0.3979, 0.6836, 0.8446], ["O", 0.2652, 0.5711, 0.9007], ["O", 0.1761, 0.8416, 0.6787], ["O", 0.9846, 0.0272, 0.7353], ["O", 0.6566, 0.1788, 0.91], ["O", 0.8357, 0.1738, 0.677], ["Hf", 0.3286, 0.5099, 0.9354], ["O", 0.8681, 0.3981, 0.7352], ["O", 0.3574, 0.0088, 0.7783], ["O", 0.9646, 0.0112, 0.9578], ["O", 0.9798, 0.5162, 0.9573], ["O", 0.5411, 0.122, 0.7278], ["Hf", 0.7379, 0.2364, 0.7102], ["O", 0.0623, 0.2904, 0.8488], ["Hf", 0.3548, 0.0197, 0.7021], ["Hf", 0.8461, 0.5529, 0.7524], ["Hf", 0.19, 0.1556, 0.7538], ["O", 0.6708, 0.8523, 0.9652], ["O", 0.1568, 0.3243, 0.6762], ["Hf", 0.5963, 0.4535, 0.9281], ["O", 0.3826, 0.6812, 0.9604], ["O", 0.024, 0.528, 0.6766], ["O", 0.3693, 0.3261, 0.7304], ["O", 0.8682, 0.6742, 0.7893], ["O", 0.5067, 0.5173, 0.9598], ["O", 0.6911, 0.6367, 0.9069], ["O", 0.0262, 0.1927, 0.7814], ["Be", 0.5292, 0.826, 0.9484], ["Hf", 0.8153, 0.3297, 0.9314], ["O", 0.8495, 0.5085, 0.9062], ["Hf", 0.9809, 0.8666, 0.7095], ["Hf", 0.7811, 0.8271, 0.9315], ["O", 0.167, 0.3452, 0.9563], ["O", 0.3388, 0.8342, 0.7238]]}, "definitions": "The barrier for holes is the channel's valence edge less the insulator's, and that for electrons is the insulator's conduction edge less the channel's. By our own rule, the glass's valence edge passes over one filled level for every 20 anions, which in oxides usually puts it 0.2 to 0.7 eV under the highest, and with nitrogen can put it further. Its conduction edge passes over up to as many empty levels that are spread over fewer than ten atoms.", "run_times": ["r²SCAN and HSE06 on the channel's crystal (4 atoms): 11 s on 16 vCPUs (Intel Xeon).", "melt, quench and vibrations of the glass with PET-MAD, 6 runs (104 atoms): 2,281 to 2,843 s each on 4 vCPUs (AMD EPYC).", "r²SCAN relaxation of the glass in the DFT code, 6 runs (104 atoms): 133 to 531 s each on 16 vCPUs (AMD EPYC).", "levels of the glass in the DFT code, once with HSE06 and twice with dielectric-dependent PBE0, 6 runs (104 atoms): 481 to 760 s each on 16 vCPUs (AMD EPYC).", "melt and quench of the insulator on the channel with PET-MAD, 10 runs (284 atoms): 1,080 to 3,690 s each on 16 vCPUs (AMD EPYC).", "r²SCAN relaxation of the stack in the DFT code, 10 runs (374 atoms): 522 to 1,413 s each on 16 vCPUs (AMD EPYC, Intel Xeon)."]}